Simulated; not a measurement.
{"formula": "Y4SnSe2", "space_group": "Cmcm", "property": "electric field gradients and quadrupole couplings", "method": {"name": "r²SCAN+rVV10", "program": "dft", "known_error": "In our tests on 74 crystals, none a known magnet or with a U, 83 quadrupole couplings lay typically 10% from the measured ones, but small ones can be far off, and in four salts with nearly degenerate d orbitals Fe's Mössbauer splittings were mostly 1.6 to 3 times too large."}, "notes": ["The gradients are for atoms at rest. Vzz is the tensor's principal value of largest size. A site's number counts its element's sites in the structure's order.", "Spin–orbit coupling is left out, which can move the gradients at and beside Sn. In our tests it moved some heavy elements' by next to nothing, and Bi's in Bi₂Se₃ by over half.", "The gradients are those of the magnetic state, whose order, uneven filling of the orbitals or slight distortion can give a site a gradient or an asymmetry that the structure's symmetry forbids. Where it makes a site's atoms differ, the largest is given."], "caution": "Some of these results are doubtful; see the notes after them.", "structure": {"cell": {"a": 4.164, "b": 13.173, "c": 13.606}, "sites": [["Y", "4a", 0, 0, 0], ["Y", "4c", 0, 0.4391, 0.25], ["Y", "8f", 0, 0.2704, 0.6233], ["Sn", "4c", 0, 0.1072, 0.25], ["Se", "8f", 0, 0.3647, 0.0592]], "relaxed_in": "r²SCAN+rVV10", "starting_structure": "a calculated one from the Alexandria database"}, "values": {"sites": {"Y1": {"Vzz_1e21_V_per_m2": 3.54, "asymmetry": 0.16}, "Y2": {"Vzz_1e21_V_per_m2": -2.09, "asymmetry": 0.07}, "Y3": {"Vzz_1e21_V_per_m2": -2.83, "asymmetry": 0.11}, "Sn": {"Vzz_1e21_V_per_m2": -12.6, "asymmetry": 0.77}, "Se": {"Vzz_1e21_V_per_m2": -3.34, "asymmetry": 0.85, "Vzz_axis": "towards a neighbouring Y"}}}, "ground_state": {"method": "r²SCAN+rVV10", "program": "dft", "energy_above_hull_meV_per_atom": 35, "magnetic_order": "ferromagnetic", "kind_of_order_is_decided_in_this_method": false}, "notes_on_the_results": {"notes": ["By Löwdin's projections, Se's p orbital along the axis of Vzz holds 1.55 electrons, and the two across it 1.54 each on average. These counts move charge from anions to cations, so they compare only between sites with like neighbours, and to about 0.03 electron. In our tests an imbalance of under 0.2 electron followed the gradient poorly.", "At Y1, Y2, Y3 and Sn, a coarser mesh of k-points may change the gradient by up to a quarter, or by 0.04 × 10²¹ V/m² where it is small.", "Where the asymmetry is near 1, Vzz's sign and axis say little.", "The remaining notes are on the crystal's structure and ground state.", "The magnetic order is undecided, since the lowest states are too close to rank with confidence. DFT often gives a metal weak moments that the real one lacks, so this one's may not be real."]}, "run_times": {"this_property": ["r²SCAN+rVV10 single point with electric field gradients, 2 runs (14 atoms, spin-polarised): 61 s (240 k-points) and 1.8 min (576 k-points) on 16 vCPUs (AMD EPYC).", "r²SCAN+rVV10 single point (14 atoms, 240 k-points, spin-polarised): 73 s on 16 vCPUs (AMD EPYC).", "Together these used 65 vCPU-minutes."]}}